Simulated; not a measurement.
{"formula": "AlVO3", "space_group": "P1", "property": "magnetic ground state among collinear orders", "method": {"name": "r²SCAN+U (U = 1 eV on V)", "program": "dft", "known_error": "On oxides and halides with a U in our tests, it told rightly whether a magnet has a net moment or is an antiferromagnet in 158 of 184, missed measured ordered moments by 0.3 μB on average, and gave an order to 10 of 11 that really have none. Its competing phases and elements may have used any of our builds. Put on one zero, their energies agreed within 0.13 meV per atom in nine of ten, but about one magnetic run in fifty ended in another state."}, "notes": ["The moments are spins alone, and a site's is that within a sphere whose radius is about 0.4 of its atom's shortest bond.", "A label such as V7 counts that element's sites, in the structure's order.", "In our tests on oxides, the gap in r²SCAN with a U missed measured ones by 0.5 eV on average, and was about as often too wide as too narrow.", "With a U, an order of the d orbitals can distort a crystal far more than it really does."], "caution": "Some of these results are doubtful; see the notes after them.", "structure": {"cell": {"a": 5.764, "b": 5.775, "c": 12.982, "alpha": 77.66, "beta": 77.26, "gamma": 89.91}, "sites": [["Al", "1a", 0, 0, 0], ["Al", "1a", 0.0004, 0.4834, 0.0004], ["Al", "1a", 0.125, 0.8555, 0.7513], ["Al", "1a", 0.3285, 0.3252, 0.3381], ["Al", "1a", 0.5353, 0.7752, 0.9295], ["Al", "1a", 0.6593, 0.651, 0.6769], ["Al", "1a", 0.7822, 0.5263, 0.4304], ["Al", "1a", 0.8762, 0.1272, 0.2436], ["V", "1a", 0.0029, 0.9886, 0.5037], ["V", "1a", 0.169, 0.6583, 0.1738], ["V", "1a", 0.3291, 0.8266, 0.3367], ["V", "1a", 0.3325, 0.3213, 0.8386], ["V", "1a", 0.4898, 0.9908, 0.5019], ["V", "1a", 0.6558, 0.6595, 0.1731], ["V", "1a", 0.6642, 0.1604, 0.6776], ["V", "1a", 0.8296, 0.3193, 0.8386], ["O", "1a", 0.0761, 0.0609, 0.8403], ["O", "1a", 0.0771, 0.5603, 0.3435], ["O", "1a", 0.0795, 0.5735, 0.844], ["O", "1a", 0.0884, 0.0852, 0.3306], ["O", "1a", 0.2118, 0.2443, 0.9925], ["O", "1a", 0.226, 0.739, 0.0054], ["O", "1a", 0.2496, 0.7727, 0.4927], ["O", "1a", 0.2551, 0.2198, 0.4839], ["O", "1a", 0.4032, 0.4299, 0.1921], ["O", "1a", 0.4112, 0.8781, 0.1801], ["O", "1a", 0.4274, 0.8948, 0.6714], ["O", "1a", 0.4387, 0.4174, 0.686], ["O", "1a", 0.5694, 0.5671, 0.3439], ["O", "1a", 0.5756, 0.0649, 0.8419], ["O", "1a", 0.5817, 0.0918, 0.3311], ["O", "1a", 0.5849, 0.5809, 0.8376], ["O", "1a", 0.7394, 0.7394, 0.5154], ["O", "1a", 0.741, 0.2305, 0.511], ["O", "1a", 0.7685, 0.7398, 0.0057], ["O", "1a", 0.793, 0.2477, 0.9907], ["O", "1a", 0.8714, 0.4094, 0.6844], ["O", "1a", 0.9045, 0.8871, 0.671], ["O", "1a", 0.92, 0.4219, 0.1586], ["O", "1a", 0.9197, 0.9107, 0.1596]], "relaxed_in": "r²SCAN+U (U = 1 eV on V)", "starting_structure": "a calculated one from the Materials Project"}, "values": {"magnetic_order": "ferrimagnetic", "kind_of_order_is_decided_in_this_method": false, "net_moment_μB_per_formula_unit": 0.0, "site_moments_μB": {"V7": 1.48, "V3": -1.47, "V6": -1.45, "V2": 1.44, "V5": 1.44, "V1": -1.44, "V4": -1.43, "V8": 1.39, "O12": 0.03}, "list_of_orders": [{"order": "spins opposed in all of the V1–V5 pairs at 2.80 Å, all of the V2–V6 pairs at 2.80 Å, none of the V2–V3 pairs at 2.86 Å and all of the V6–V8 pairs at 5.02 Å", "energy_meV_per_magnetic_atom": -30}, {"order": "spins opposed in all of the V1–V5 pairs at 2.80 Å, all of the V2–V6 pairs at 2.80 Å, none of the V2–V3 pairs at 2.86 Å and none of the V6–V8 pairs at 5.02 Å", "energy_meV_per_magnetic_atom": -30}, {"order": "spins opposed in all of the V1–V5 pairs at 2.80 Å, none of the V2–V6 pairs at 2.80 Å and all of the V2–V3 pairs at 2.86 Å", "energy_meV_per_magnetic_atom": -28}, {"order": "the ground state's order (spins opposed in all of the V1–V5 pairs at 2.80 Å, all of the V2–V6 pairs at 2.80 Å and all of the V2–V3 pairs at 2.86 Å)", "energy_meV_per_magnetic_atom": -26}, {"order": "parallel spins", "energy_meV_per_magnetic_atom": 0}]}, "ground_state": {"method": "r²SCAN+U", "program": "dft", "energy_above_hull_meV_per_atom": 92}, "notes_on_the_results": {"notes": ["By their coarse meshes of k-points, the list's energies can be several meV off.", "The crystal's structure is within 0.1 Å of space group Cm.", "The crystal's relaxation began in space group Cm with 40 atoms in the primitive cell, and didn't keep that symmetry.", "Another structure of this formula, one from the Materials Project in space group R-3, lies 68 meV per atom below the crystal.", "The magnetic order is undecided, since the lowest states are too close to rank with confidence. One of them has a net moment of 0.5 μB per formula unit, and the values are for another. Its opposed V moments are equal, as in an antiferromagnet, and it counts as ferrimagnetic only because no symmetry relates their sites. Spins are opposed in all of the V1–V5 pairs at 2.80 Å and in all of the V2–V6 pairs at 2.80 Å.", "No state is clearly lower than this one, of those found from 53 collinear starts. The list's distances and energies, per V, are from rougher runs with fewer k-points, on the structure relaxed from parallel spins. With the two compared states relaxed and with the full k-points, this state lies 36 meV per V below parallel spins. The gap depends on the order: in r²SCAN+U and on the same k-points, another state, with a net moment of 0.5 μB per formula unit, has a gap that is 0.06 eV wider. The list leaves out further states, from −27 up.", "The electrons with a U may settle in several states, and this is the lowest that a search found in this cell. The orbitals with a U have less symmetry than the starting structure, and the atoms were free to follow."]}}